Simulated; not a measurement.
{"formula": "Bi3(TeO6)(BO3)", "space_group": "P6_3", "property": "relaxed structure and ground state", "method": {"name": "r²SCAN+D4", "program": "dft", "in_general": "The crystal is relaxed with density functional theory in a plane-wave PAW code, using r²SCAN+D4, with spin. That is r²SCAN, a meta-GGA functional, with the D4 correction for dispersion forces. DFT starts from a learned potential's guess (PET-MAD or PET-OMat) where that lies near the starting structure, and from the starting structure too where the guess goes far. A few collinear magnetic orders are tried wherever a moment survives, and the relaxation keeps the starting symmetry unless such an order lowers it. All this is at 0 K, for perfectly ordered crystals, without zero-point energy, spin–orbit coupling or a Hubbard U. D4 adds an attraction between pairs of atoms, whose strength goes by their elements, their numbers of neighbours and their estimated charges, and a term for triples. For many elements the pairs' strength can change abruptly with the number of neighbours, which put steps of up to 40 meV per atom in the energies of their measured crystals as we scaled the cells. Such steps turned up with Be, Na, Mg, K, Ca, Cr, Mn, Fe, Co, Ni, Rb, Sr, Tc, Ru, Pd, In, Sn, Cs, Ba, Eu, Re, Os, Tl and Pb, though seldom with some of them. Smaller ones, of up to about 7 meV per atom, also turned up with some of the other elements, most often Mo and W.", "caveats": ["Spin–orbit coupling, which is left out, may narrow this gap. In our tests on 266 insulators with bismuth, pooled over methods from PBE and r²SCAN to hybrids and G₀W₀, it took 0.45 eV off the gap in the median, and up to 1.7."]}, "values": {"volume_Å3_per_atom": 13.86, "density_g_per_cm3": 7.78, "formation_energy_eV_per_atom": -1.602, "band_gap_eV": 3.33, "least_direct_gap_eV": 3.42, "magnetic_order": "none"}, "structure": {"cell": {"a": 8.762, "c": 5.837}, "sites": [["Bi", "6c", 0.0514, 0.3474, 0], ["B", "2a", 0, 0, 0.1844], ["Te", "2b", "1/3", "2/3", 0.5293], ["O", "6c", 0.0772, 0.1803, 0.6784], ["O", "6c", 0.1246, 0.5848, 0.7195], ["O", "6c", 0.2137, 0.7536, 0.3404]], "relaxed_in": "r²SCAN+D4", "starting_structure": "a measured one from the Crystallography Open Database", "before_relaxation": {"space_group": "P6_3", "cell": {"a": 8.751, "c": 5.898}, "sites": [["Bi", "6c", 0.0479, 0.3462, 0], ["B", "2a", 0, 0, 0.1819], ["Te", "2b", "1/3", "2/3", 0.5256], ["O", "6c", 0.0804, 0.1813, 0.6736], ["O", "6c", 0.126, 0.5853, 0.7111], ["O", "6c", 0.2135, 0.7536, 0.339]]}}, "measured": ["Measured at an unlisted temperature: a = 8.751 Å and c = 5.898 Å (Xia et al., Journal of the American Chemical Society, 2016; COD 4125285). The relaxed volume is 0.8% smaller. In the measured cell, the relaxed fractional coordinates put every atom within 0.04 Å of its measured place."], "notes_on_the_results": {"notes": ["Relaxed Bi₃(TeO₆)(BO₃): space group P6_3, 28 atoms in the primitive cell, 13.86 Å³ per atom, 7.78 g/cm³", "Neighbours: Bi has 6 O at 2.23 to 2.48 Å. B has 3 O at 1.37 Å. Te has 6 O (3 at 1.92 and 3 at 1.94 Å) [TeO₆ octahedron, angles 83 to 97°]. O1 has 1 B at 1.37 Å and 2 Bi at 2.31 and 2.46 Å. O2 has 1 Te at 1.94 Å and 2 Bi at 2.30 and 2.47 Å. O3 has 1 Te at 1.92 Å and 2 Bi at 2.23 and 2.48 Å.", "Formation energy: −1.602 eV per atom, from rhombohedral Bi (space group R-3m), α-rhombohedral B (space group R-3m), trigonal Te (space group P3_121) and O₂ molecules.", "Magnetism: no moments survive from a start with parallel spins.", "Band gap (r²SCAN+D4): 3.33 eV, indirect, from a point near k = (0, 0, 0.16) to Γ. At their nearest, the two edges' k-points lie 0.17 Å⁻¹ apart. The least direct gap is 3.42 eV, at a point near k = (0, 0, 0.1). Spin–orbit coupling, which is left out, may narrow this gap. In our tests on 266 insulators with bismuth, pooled over methods from PBE and r²SCAN to hybrids and G₀W₀, it took 0.45 eV off the gap in the median, and up to 1.7. Here k is in the reciprocal axes of the conventional cell."]}, "run_times": {"this_calculation": ["r²SCAN+D4 single point (28 atoms, 36 k-points, spin-polarised): 83 s on 4 vCPUs (Intel Xeon).", "r²SCAN+D4 single point (28 atoms, 175 k-points): 19 s on 16 vCPUs (AMD EPYC).", "r²SCAN+D4 relaxation (28 atoms, 36 k-points, 7 steps): 18 s on 16 vCPUs (Intel Xeon).", "r²SCAN+D4 single point with band energies (28 atoms, 36 k-points, bands at 53 k-points): 37 s on 16 vCPUs (AMD EPYC).", "r²SCAN+D4 single point with band energies (28 atoms, 36 k-points, bands at 10 k-points): 60 s on 4 vCPUs (Intel Xeon).", "Together these used 29 vCPU-minutes."]}}